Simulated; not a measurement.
{"formula": "Ba2BiHfO6", "space_group": "I4/m", "property": "Bader charges", "method": {"name": "r²SCAN, with Bader's analysis of the density", "program": "our DFT code", "known_error": "In our tests on over 100 crystals, our DFT code's and VASP's mean charges of an element differed by 0.01 e in the median, and by about 0.3 e at most, in perchlorates, where our DFT code's match a calculation with all the electrons."}, "notes": ["A Bader charge is not an oxidation state: in a salt it's usually smaller, and in an alloy it also counts how the atoms share the space.", "Our own script averages the atoms' charges, and gives any maximum of the density on a bond between two like atoms of a non-metal or metalloid to those atoms.", "Electrons between the atoms, as in an electride, count as an atom's unless the density has a maximum there.", "The values leave out spin–orbit coupling."], "caution": "The crystal's structure or ground state is in some doubt; see the notes after the results.", "values": {"mean_charges_e": {"Ba": 1.59, "Bi": 2.19, "Hf": 2.65, "O": -1.34}, "mean_basin_volumes_Å3": {"Ba": 23.1, "Bi": 14.6, "Hf": 9.8, "O": 14.2}}, "structure": {"cell": {"a": 6.02, "c": 8.613}, "sites": [["Ba", "4d", 0, 0.5, 0.25], ["Bi", "2a", 0, 0, 0], ["Hf", "2b", 0, 0, 0.5], ["O", "4e", 0, 0, 0.2589], ["O", "8h", 0.2208, 0.2972, 0]], "relaxed_in": "r²SCAN", "starting_structure": "a calculated one from the Alexandria database"}, "ground_state": {"method": "r²SCAN", "program": "our DFT code", "energy_above_hull_meV_per_atom": 63, "magnetic_order": "none"}, "notes_on_the_results": {"notes": ["The remaining notes are on the crystal's structure and ground state.", "The crystal's relaxation began in space group P-1 with 10 atoms in the primitive cell, and ended within 0.03 Å of the higher symmetry of space group I4/m.", "By the formula's charges, its Bi has a partly filled s shell, so in the real crystal those ions may split into two valences and open a gap. In our tests BaBiO₃, SrBiO₃ and BiO₂ were metals with one Bi site, but had gaps in lower forms with two."]}, "run_times": {"this_property": ["Our DFT code, r²SCAN single point with Bader charges (10 atoms, 8×8×8 k-mesh): 19 s on 16 vCPUs (AMD EPYC)."]}}